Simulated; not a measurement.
{"formula": "Ta3SCl7", "space_group": "Cm", "property": "Bader charges", "method": {"name": "r²SCAN+rVV10, with Bader's analysis of the density", "program": "our DFT code", "known_error": "In our tests on over 100 crystals, our DFT code's and VASP's mean charges of an element differed by 0.01 e in the median, and by about 0.3 e at most, in perchlorates, where our DFT code's match a calculation with all the electrons."}, "notes": ["Sites are numbered by element in the order of the structure's list, and are given only where an element's atoms differ by 0.05 e or more.", "A Bader charge is not an oxidation state: in a salt it's usually smaller, and in an alloy it also counts how the atoms share the space.", "Our own script averages the atoms' charges, and gives any maximum of the density on a bond between two like atoms of a non-metal or metalloid to those atoms.", "The values leave out spin–orbit coupling."], "caution": "The crystal's structure or ground state is in some doubt; see the notes after the results.", "values": {"mean_charges_e": {"Ta": 1.74, "S": -0.88, "Cl": -0.62}, "charges_of_unlike_sites_e": {"Cl1": -0.59, "Cl2": -0.64, "Cl3": -0.67, "Cl4": -0.59, "Cl5": -0.64}, "mean_basin_volumes_Å3": {"Ta": 13.0, "S": 24.6, "Cl": 25.3}}, "structure": {"cell": {"a": 11.743, "b": 6.776, "c": 8.354, "beta": 133.58}, "sites": [["Ta", "2a", 0, 0, 0], ["Ta", "4b", 0.2081, 0.2068, 0.0022], ["S", "2a", -0.0026, 0, 0.7117], ["Cl", "2a", 0.4347, 0, 0.264], ["Cl", "2a", 0.531, 0, 0.7839], ["Cl", "2a", 0.9135, 0, 0.2205], ["Cl", "4b", 0.1805, 0.2516, 0.26], ["Cl", "4b", 0.2816, 0.2482, 0.7828]], "relaxed_in": "r²SCAN+rVV10", "starting_structure": "a calculated one from the Alexandria database"}, "ground_state": {"method": "r²SCAN+rVV10", "program": "our DFT code", "energy_above_hull_meV_per_atom": 0, "magnetic_order": "none"}, "notes_on_the_results": {"notes": ["The remaining notes are on the crystal's structure and ground state.", "At its size, the gap in r²SCAN+rVV10 is typically 20 to 40% too narrow, by our tests, and can be under half the real one."]}, "run_times": {"this_property": ["Our DFT code, r²SCAN+rVV10 single point with Bader charges (11 atoms, 180 k-points): 15 s on 16 vCPUs (Intel Xeon)."]}}